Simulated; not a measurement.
{"formula": "Mg5Pd10Si16", "space_group": "F-43m", "property": "surface energy and work function", "of": {"face": "(1 1 0)", "terminations": ["Si (out of 4 Si), with Mg3Pd4Si4 at 1.28 Å beneath it as cut", "3 Si (out of 4 Si), with Mg at 0.50 Å beneath it as cut"]}, "method": {"name": "r²SCAN on a slab", "program": "dft", "known_error": "In our r²SCAN tests, work functions were 0.2 eV too low on average and up to 0.7 (37 faces of 16 crystals), and five elements' mean surface energies within 21% of measurement; compounds' are untested."}, "notes": ["The surface stress is rough: in our test on one face of a metal, it went from 0.8 to 1.9 N/m with the mesh and the thickness.", "The cut isn't flat, but goes round some atoms.", "The slab's two sides differ, so its energy and stress are their means, and any pair of numbers is in the order of the terminations.", "The slab is bare and stoichiometric. A learned potential (PET-OMat) chose its cut and starting positions, from which r²SCAN relaxed it, with its middle held. A reconstruction may have been missed, and no other thickness was tried."], "values": {"mean_surface_energy_J_per_m2": 1.24, "work_function_eV": [4.68, 4.43], "mean_tensile_surface_stress_averaged_over_directions_N_per_m": 0.7, "outer_atoms_move_out_from_slab_middle_A": [{"Si": -0.1}, {"Si": {"least": -0.3, "greatest": -0.08}}]}, "structure": {"cell": {"a": 12.579}, "sites": [["Mg", "4a", 0, 0, 0], ["Mg", "16e", 0.3464, 0.3464, 0.3464], ["Pd", "16e", 0.1271, 0.1271, 0.1271], ["Pd", "24f", 0.2637, 0, 0], ["Si", "16e", 0.5717, 0.5717, 0.5717], ["Si", "48h", 0.1838, 0.1838, 0.955]], "relaxed_in": "r²SCAN", "starting_structure": "a measured one from the Crystallography Open Database", "slab": {"atoms": 93, "thickness_A": 13.3, "surface_cell": {"a": 8.89, "b": 12.58, "gamma": 90.0}}}, "ground_state": {"method": "r²SCAN", "program": "dft", "energy_above_hull_meV_per_atom": 3, "magnetic_order": "none"}, "notes_on_the_results": {"notes": ["The cut breaks 10.7 Pd–Si (2.39 to 2.58 Å), 8.9 Mg–Pd (2.77 to 3.32 Å), 4.5 Si–Si (2.36 to 2.47 Å), 2.7 Mg–Si (3.19 Å) and 2.7 Pd–Pd (2.84 Å) bonds per nm², besides 11.6 Mg–Si (3.25 to 3.32 Å) and 2.7 Mg–Mg (3.43 Å) contacts, for the two new faces together.", "Another cut of this face gives 1.31 J/m², as the mean of its two sides."]}, "run_times": {"this_property": ["The learned potential PET-OMat, first guess at the structure, which DFT may not use (31 atoms): 7 s on 4 vCPUs (Intel Xeon).", "The learned potential PET-OMat, screening and relaxations of candidate slabs, 4 runs: from 49 s (at most 112 atoms, 1 face) to 4.6 min (at most 200 atoms, 4 faces) on 16 vCPUs, summing to 9.2 min.", "r²SCAN relaxation in a fixed cell, 5 runs (cell with vacuum): from 60 s (62 atoms, 25 k-points, 6 steps) to 4.8 min (93 atoms, 15 k-points, 6 steps) on 16 vCPUs, summing to 13 min.", "r²SCAN single point, 4 runs: from 3.3 min (62 atoms, 49 k-points, cell with vacuum) to 11 min (31 atoms, 539 k-points) on 4 vCPUs (Intel Xeon), summing to 27 min.", "r²SCAN single point, 4 runs (cell with vacuum): from 54 s (62 atoms, 49 k-points) to 4.3 min (93 atoms, 35 k-points) on 16 vCPUs (Intel Xeon), summing to 11 min.", "Together these used 11 vCPU-hours.", "These runs were for 5 cuts of its faces together."]}}